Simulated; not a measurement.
{"formula": "LaCu6Ga6", "space_group": "Immm", "property": "Bader charges", "method": {"name": "r²SCAN, with Bader's analysis of the density", "program": "our DFT code", "known_error": "In our tests on over 100 crystals, our DFT code's and VASP's mean charges of an element differed by 0.01 e in the median, and by about 0.3 e at most, in perchlorates, where our DFT code's match a calculation with all the electrons."}, "notes": ["Sites are numbered by element in the order of the structure's list, and are given only where an element's atoms differ by 0.05 e or more.", "A Bader charge is not an oxidation state: in a salt it's usually smaller, and in an alloy it also counts how the atoms share the space.", "Our own script averages the atoms' charges, and gives any maximum of the density on a bond between two like atoms of a non-metal or metalloid to those atoms.", "Electrons between the atoms, as in an electride, count as an atom's unless the density has a maximum there."], "structure": {"cell": {"a": 5.105, "b": 8.614, "c": 8.79}, "sites": [["La", "2a", 0, 0, 0], ["Cu", "4h", 0, 0.2628, 0.5], ["Cu", "8k", 0.25, 0.25, 0.25], ["Ga", "4g", 0, 0.3496, 0], ["Ga", "4i", 0, 0, 0.3516], ["Ga", "4j", 0.5, 0, 0.2081]], "relaxed_in": "r²SCAN", "starting_structure": "a calculated one from the Alexandria database"}, "values": {"mean_charges_e": {"La": 1.37, "Cu": -0.22, "Ga": -0.01}, "charges_of_unlike_sites_e": {"Ga1": -0.05, "Ga2": 0.06, "Ga3": -0.05}, "mean_basin_volumes_Å3": {"La": 20.3, "Cu": 13.3, "Ga": 15.5}}, "ground_state": {"method": "r²SCAN", "program": "our DFT code", "energy_above_hull_meV_per_atom": 25, "magnetic_order": "none"}, "run_times": {"this_property": ["Our DFT code, r²SCAN single point with Bader charges (13 atoms, 500 k-points): 17 s on 16 vCPUs (AMD EPYC)."]}}